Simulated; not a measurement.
{"formula": "Zr4C2BiP", "space_group": "P-6m2", "property": "optical response and colour of a metal", "method": {"name": "r²SCAN", "program": "dft", "known_error": "In our tests on 21 metals, its reflectance near 633 nm missed the measured one by 4 percentage points in the median, but by 19 to 28 in copper, TiN and AuAl₂, and in an earlier test by 38 in VN."}, "notes": ["The spectrum is that of independent particles, without local fields or spin–orbit coupling. The free electrons' damping isn't calculated, but taken as 0.1 eV. The transitions between bands are smeared by 0.1 eV, and their lifetimes, which would smooth peaks and dips, are left out.", "A reflectance is a flat surface's at normal incidence, and the colour is that of its mirror reflection in daylight. They and ε are means over polarisations. The film is free-standing and has that mean ε, and the sunlight is AM1.5G. The sphere is far smaller than the wavelength, and a value for a range is a mean over photon energy. The dip is the lowest clear local minimum from 390 to 750 nm, and its place is only rough.", "The lowest plasmon is taken as the first energy at which ε₁ rises through zero with an ε₂ under 2, or under 5 if that zero is sharp. The strongest peak of energy loss can lie far higher. Over 8 eV ε₁ often grazes zero, so the plasmon can be many eV wide, and another zero could have counted. Its energy hasn't been tested against measurement."], "values": {"unscreened_plasma_energy_of_free_electrons_eV": 3.5, "least_unscreened_plasma_energy_over_polarisations_eV": 1.47, "polarisation_of_plasmon_and_onset": "across c", "lowest_plasmon_eV": 18.53, "interband_onset_eV": null, "reflectance_percent": {"450 nm": 39, "550 nm": 54, "633 nm": 56, "650 nm": 56}, "permittivity_at_633_nm": {"ε1": -0.72, "ε2": 17}, "dip_in_reflectance": {"wavelength_nm": 430, "reflectance_percent": 37}, "interband_ε2": {"0.5 eV": 44, "0.75 eV": 45, "1 eV": 45, "1.25 eV": 43, "1.5 eV": 28, "2 eV": 17, "3 eV": 11, "5 eV": 9.6}, "plasmonic_quality_−ε1/ε2_at_633_nm": 0.04, "colour_CIELAB": {"L*": 78, "a*": -1, "b*": 14, "C*": 14}, "sunlight_absorbed_by_an_opaque_piece_percent": 43, "daylight_through_a_10_nm_film_percent": 30, "width_of_hyperbolic_range_eV": 0.01, "absorption_of_a_small_sphere_in_water_um2_per_um3": {"400 to 700 nm": 18, "700 to 1350 nm": 4.2}, "mean_interband_ε2_from_800_to_2500_nm": 41}, "structure": {"cell": {"a": 3.456, "c": 13.381}, "sites": [["Zr", "2g", 0, 0, 0.3674], ["Zr", "2h", "1/3", "2/3", 0.1819], ["C", "2i", "2/3", "1/3", 0.2709], ["Bi", "1a", 0, 0, 0], ["P", "1d", "1/3", "2/3", 0.5]], "relaxed_in": "r²SCAN", "starting_structure": "a calculated one from the Open Quantum Materials Database"}, "ground_state": {"method": "r²SCAN", "program": "dft", "energy_above_hull_meV_per_atom": 58, "magnetic_order": "none"}, "notes_on_the_results": {"notes": ["The free electrons' plasma energy is 3.50 eV (4.2 across c and 1.5 along c). The plasmon is given for light polarised across c, where the crystal conducts best. That polarisation's ε₁ first rises through zero at 0.59 eV, but with an ε₂ of 48 that is too damped to count as a plasmon. The lowest zero that is sharp, or has little loss, is the plasmon at 18.53 eV.", "Up to 8 eV, the mean ε₂ of the transitions between bands has local peaks of 47 at 0.9 eV and 16 at 3.6 eV. For light polarised across c, the ε₂ of the transitions between bands is already over 1 at 0.3 eV, the lowest energy that is looked at, so no onset is given. A clear window, in which it stays under 1 just above the plasmon, is looked for only where the plasmon lies under 5 eV.", "At 633 nm, by axis, ε is −7.0 + 16i across c and 12 + 20i along c. Depending on the polarisation, it reflects 60% across c and 48% along c, a contrast of 12 points.", "Between 0.5 and 5 eV, a small sphere of it in water absorbs with its most prominent peak at 2.61 eV, where its cross-section for each volume is 24 μm² per μm³ and ε is −0.25 + 8.3i for the polarisation that absorbs most. By 5 eV that cross-section has risen further, to 53. The sphere's plasmon needs ε₁ near −3.5 and a small ε₂.", "From 1.14 eV to 2.62 eV, ε₁ is negative for one polarisation and positive for another, and that is the widest of several such stretches. But to count as hyperbolic it has to be larger in size than ε₂ in both, and no such range is 0.05 eV wide. Within that stretch it comes nearest at 1.81 eV, where ε is −9.9 + 18i across c and 9.2 + 16i along c."]}, "run_times": {"this_property": ["r²SCAN single point with independent-particle optics (8 atoms, 676 k-points, 101 bands, k·p interpolation between the k-points): 85 s on 4 vCPUs (AMD EPYC)."]}}